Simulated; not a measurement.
{"series": "Core levels after adsorption of SiMe3(OMe) on α-Al₂O₃(0001)", "what_changes": "how the surface is ended", "about": "These values are gathered from the members' own records, and the series may have further members that aren't given here. A pair of members is compared in the methods that have both. The methods disagree on it if two put it in opposite orders, each by more than any stated margin, and it's otherwise too close to tell if one is within that margin. Signs are counted likewise. A percentage is null where the mean size is within the margin. Agreement between methods doesn't show that they're right.", "quantities": [{"quantity": "Si 2p3/2 binding energy from the clean face's vacuum level, in eV", "methods_and_checks": ["Plane-wave PAW DFT in VASP 6.6.1, as the difference of total energies with and without a core hole, corrected on a surface for the hole's periodic images. Each functional takes the same structure, which r²SCAN+rVV10 in our DFT code relaxed, mostly from a learned potential's proposal. Each element's binding energies are tied to one measured line, so the functionals' agreement on their size shows little, and it's their changes between members that test them. The runs have a frozen core, and on our test molecules r²SCAN's 2p shifts of Al, Si, P and S were on average 6 to 7% larger than all-electron PySCF's, by up to 0.6 eV, and some metals' were off by as large a share or more. A small shift whose initial- and final-state parts nearly cancel can be off by a larger one. A member with unlike atoms of an element gives the sort that its note names. Unless the quantity names an element, that atom can be of another element from one member to the next, as the one that binds comes first. Outside metals each face has its own zero, its vacuum level, so a change of binding energy between faces includes that of their potentials, and spectra wouldn't show it as it stands. Members can differ in their site and coverage, and their own records have the known errors."], "members": [{"member": "bare α-Al₂O₃(0001)", "note": "2p3/2 of Si in SiMe3(OMe), bonded to O and 3 C; its sort is unchecked against measurements", "r²SCAN": 106.78, "HSE06": 106.82, "PBEsol": 106.73}, {"member": "hydroxylated α-Al₂O₃(0001), with 15.3 bridging OH per nm²", "note": "2p3/2 of Si in SiMe3(OMe) (which has no bond to the surface), bonded to O and 3 C; its sort is unchecked against measurements", "r²SCAN": 105.77, "HSE06": 105.79, "PBEsol": 105.72}], "agreement": {"margin": 0.1, "all methods": {"on_each_member's_sign": {"agree": 2, "disagree": 0}, "on_each_pair's_order": {"agree": 1, "disagree": 0}}, "HSE06 against r²SCAN": {"on_each_member's_sign": {"agree": 2, "disagree": 0}, "on_each_pair's_order": {"agree": 1, "disagree": 0}, "mean_difference": 0.03, "mean_absolute_difference_as_percent_of_the_mean_size": 0.0, "mean_absolute_difference_in_changes_between_members_as_percent_of_their_mean_size": 2.0}, "PBEsol against r²SCAN": {"on_each_member's_sign": {"agree": 2, "disagree": 0}, "on_each_pair's_order": {"agree": 1, "disagree": 0}, "mean_difference": -0.05, "mean_absolute_difference_as_percent_of_the_mean_size": 0.0, "mean_absolute_difference_in_changes_between_members_as_percent_of_their_mean_size": 0.0}}}, {"quantity": "shift from free SiMe3(OMe)'s Si bonded to O and 3 C, in eV", "methods_and_checks": ["Plane-wave PAW DFT in VASP 6.6.1, as the difference of total energies with and without a core hole, corrected on a surface for the hole's periodic images. Each functional takes the same structure, which r²SCAN+rVV10 in our DFT code relaxed, mostly from a learned potential's proposal. Each element's binding energies are tied to one measured line, so the functionals' agreement on their size shows little, and it's their changes between members that test them. The runs have a frozen core, and on our test molecules r²SCAN's 2p shifts of Al, Si, P and S were on average 6 to 7% larger than all-electron PySCF's, by up to 0.6 eV, and some metals' were off by as large a share or more. A small shift whose initial- and final-state parts nearly cancel can be off by a larger one. A member with unlike atoms of an element gives the sort that its note names. Unless the quantity names an element, that atom can be of another element from one member to the next, as the one that binds comes first. Outside metals each face has its own zero, its vacuum level, so a change of binding energy between faces includes that of their potentials, and spectra wouldn't show it as it stands. Members can differ in their site and coverage, and their own records have the known errors."], "members": [{"member": "bare α-Al₂O₃(0001)", "note": "2p3/2 of Si in SiMe3(OMe), bonded to O and 3 C; counted from free SiMe3(OMe)'s Si bonded to O and 3 C; its sort is unchecked against measurements", "r²SCAN": 0.47, "HSE06": 0.48, "PBEsol": 0.42}, {"member": "hydroxylated α-Al₂O₃(0001), with 15.3 bridging OH per nm²", "note": "2p3/2 of Si in SiMe3(OMe) (which has no bond to the surface), bonded to O and 3 C; counted from free SiMe3(OMe)'s Si bonded to O and 3 C; its sort is unchecked against measurements", "r²SCAN": -0.55, "HSE06": -0.55, "PBEsol": -0.58}], "agreement": {"margin": 0.1, "all methods": {"on_each_member's_sign": {"agree": 2, "disagree": 0}, "on_each_pair's_order": {"agree": 1, "disagree": 0}}, "HSE06 against r²SCAN": {"on_each_member's_sign": {"agree": 2, "disagree": 0}, "on_each_pair's_order": {"agree": 1, "disagree": 0}, "mean_difference": 0.005, "mean_absolute_difference_as_percent_of_the_mean_size": 1.0, "mean_absolute_difference_in_changes_between_members_as_percent_of_their_mean_size": 1.0}, "PBEsol against r²SCAN": {"on_each_member's_sign": {"agree": 2, "disagree": 0}, "on_each_pair's_order": {"agree": 1, "disagree": 0}, "mean_difference": -0.04, "mean_absolute_difference_as_percent_of_the_mean_size": 7.8, "mean_absolute_difference_in_changes_between_members_as_percent_of_their_mean_size": 2.0}}}, {"quantity": "O 1s binding energy from the clean face's vacuum level, in eV", "methods_and_checks": ["Plane-wave PAW DFT in VASP 6.6.1, as the difference of total energies with and without a core hole, corrected on a surface for the hole's periodic images. Each functional takes the same structure, which r²SCAN+rVV10 in our DFT code relaxed, mostly from a learned potential's proposal. Each element's binding energies are tied to one measured line, so the functionals' agreement on their size shows little, and it's their changes between members that test them. The runs have a frozen core, and on our test molecules r²SCAN's 2p shifts of Al, Si, P and S were on average 6 to 7% larger than all-electron PySCF's, by up to 0.6 eV, and some metals' were off by as large a share or more. A small shift whose initial- and final-state parts nearly cancel can be off by a larger one. A member with unlike atoms of an element gives the sort that its note names. Unless the quantity names an element, that atom can be of another element from one member to the next, as the one that binds comes first. Outside metals each face has its own zero, its vacuum level, so a change of binding energy between faces includes that of their potentials, and spectra wouldn't show it as it stands. Members can differ in their site and coverage, and their own records have the known errors."], "members": [{"member": "bare α-Al₂O₃(0001)", "note": "1s of O in SiMe3(OMe), bonded to C and Si, and to Al of the surface; its sort is unchecked against measurements", "r²SCAN": 538.87, "HSE06": 538.84, "PBEsol": 538.91}, {"member": "hydroxylated α-Al₂O₃(0001), with 15.3 bridging OH per nm²", "note": "1s of O in SiMe3(OMe) (which has no bond to the surface), bonded to C and Si; its sort is unchecked against measurements", "r²SCAN": 537.01, "HSE06": 536.96, "PBEsol": 537.08}], "agreement": {"margin": 0.1, "all methods": {"on_each_member's_sign": {"agree": 2, "disagree": 0}, "on_each_pair's_order": {"agree": 1, "disagree": 0}}, "HSE06 against r²SCAN": {"on_each_member's_sign": {"agree": 2, "disagree": 0}, "on_each_pair's_order": {"agree": 1, "disagree": 0}, "mean_difference": -0.04, "mean_absolute_difference_as_percent_of_the_mean_size": 0.0, "mean_absolute_difference_in_changes_between_members_as_percent_of_their_mean_size": 1.1}, "PBEsol against r²SCAN": {"on_each_member's_sign": {"agree": 2, "disagree": 0}, "on_each_pair's_order": {"agree": 1, "disagree": 0}, "mean_difference": 0.055, "mean_absolute_difference_as_percent_of_the_mean_size": 0.0, "mean_absolute_difference_in_changes_between_members_as_percent_of_their_mean_size": 1.6}}}, {"quantity": "shift from free SiMe3(OMe)'s O bonded to C and Si, in eV", "methods_and_checks": ["Plane-wave PAW DFT in VASP 6.6.1, as the difference of total energies with and without a core hole, corrected on a surface for the hole's periodic images. Each functional takes the same structure, which r²SCAN+rVV10 in our DFT code relaxed, mostly from a learned potential's proposal. Each element's binding energies are tied to one measured line, so the functionals' agreement on their size shows little, and it's their changes between members that test them. The runs have a frozen core, and on our test molecules r²SCAN's 2p shifts of Al, Si, P and S were on average 6 to 7% larger than all-electron PySCF's, by up to 0.6 eV, and some metals' were off by as large a share or more. A small shift whose initial- and final-state parts nearly cancel can be off by a larger one. A member with unlike atoms of an element gives the sort that its note names. Unless the quantity names an element, that atom can be of another element from one member to the next, as the one that binds comes first. Outside metals each face has its own zero, its vacuum level, so a change of binding energy between faces includes that of their potentials, and spectra wouldn't show it as it stands. Members can differ in their site and coverage, and their own records have the known errors."], "members": [{"member": "bare α-Al₂O₃(0001)", "note": "1s of O in SiMe3(OMe), bonded to C and Si, and to Al of the surface; counted from free SiMe3(OMe)'s O bonded to C and Si; its sort is unchecked against measurements", "r²SCAN": 1.29, "HSE06": 1.29, "PBEsol": 1.23}, {"member": "hydroxylated α-Al₂O₃(0001), with 15.3 bridging OH per nm²", "note": "1s of O in SiMe3(OMe) (which has no bond to the surface), bonded to C and Si; counted from free SiMe3(OMe)'s O bonded to C and Si; its sort is unchecked against measurements", "r²SCAN": -0.57, "HSE06": -0.59, "PBEsol": -0.59}], "agreement": {"margin": 0.1, "all methods": {"on_each_member's_sign": {"agree": 2, "disagree": 0}, "on_each_pair's_order": {"agree": 1, "disagree": 0}}, "HSE06 against r²SCAN": {"on_each_member's_sign": {"agree": 2, "disagree": 0}, "on_each_pair's_order": {"agree": 1, "disagree": 0}, "mean_difference": -0.01, "mean_absolute_difference_as_percent_of_the_mean_size": 1.1, "mean_absolute_difference_in_changes_between_members_as_percent_of_their_mean_size": 1.1}, "PBEsol against r²SCAN": {"on_each_member's_sign": {"agree": 2, "disagree": 0}, "on_each_pair's_order": {"agree": 1, "disagree": 0}, "mean_difference": -0.04, "mean_absolute_difference_as_percent_of_the_mean_size": 4.3, "mean_absolute_difference_in_changes_between_members_as_percent_of_their_mean_size": 2.2}}}, {"quantity": "C 1s binding energy from the clean face's vacuum level, in eV", "methods_and_checks": ["Plane-wave PAW DFT in VASP 6.6.1, as the difference of total energies with and without a core hole, corrected on a surface for the hole's periodic images. Each functional takes the same structure, which r²SCAN+rVV10 in our DFT code relaxed, mostly from a learned potential's proposal. Each element's binding energies are tied to one measured line, so the functionals' agreement on their size shows little, and it's their changes between members that test them. The runs have a frozen core, and on our test molecules r²SCAN's 2p shifts of Al, Si, P and S were on average 6 to 7% larger than all-electron PySCF's, by up to 0.6 eV, and some metals' were off by as large a share or more. A small shift whose initial- and final-state parts nearly cancel can be off by a larger one. A member with unlike atoms of an element gives the sort that its note names. Unless the quantity names an element, that atom can be of another element from one member to the next, as the one that binds comes first. Outside metals each face has its own zero, its vacuum level, so a change of binding energy between faces includes that of their potentials, and spectra wouldn't show it as it stands. Members can differ in their site and coverage, and their own records have the known errors."], "members": [{"member": "bare α-Al₂O₃(0001)", "note": "1s of C in SiMe3(OMe), bonded to 3 H and O; its sort is unchecked against measurements", "r²SCAN": 292.21, "HSE06": 292.25, "PBEsol": 292.09}, {"member": "hydroxylated α-Al₂O₃(0001), with 15.3 bridging OH per nm²", "note": "1s of C in SiMe3(OMe) (which has no bond to the surface), bonded to 3 H and O; its sort is unchecked against measurements", "r²SCAN": 291.17, "HSE06": 291.19, "PBEsol": 291.07}], "agreement": {"margin": 0.1, "all methods": {"on_each_member's_sign": {"agree": 2, "disagree": 0}, "on_each_pair's_order": {"agree": 1, "disagree": 0}}, "HSE06 against r²SCAN": {"on_each_member's_sign": {"agree": 2, "disagree": 0}, "on_each_pair's_order": {"agree": 1, "disagree": 0}, "mean_difference": 0.03, "mean_absolute_difference_as_percent_of_the_mean_size": 0.0, "mean_absolute_difference_in_changes_between_members_as_percent_of_their_mean_size": 1.9}, "PBEsol against r²SCAN": {"on_each_member's_sign": {"agree": 2, "disagree": 0}, "on_each_pair's_order": {"agree": 1, "disagree": 0}, "mean_difference": -0.11, "mean_absolute_difference_as_percent_of_the_mean_size": 0.0, "mean_absolute_difference_in_changes_between_members_as_percent_of_their_mean_size": 1.9}}}, {"quantity": "shift from free SiMe3(OMe)'s C bonded to 3 H and O, in eV", "methods_and_checks": ["Plane-wave PAW DFT in VASP 6.6.1, as the difference of total energies with and without a core hole, corrected on a surface for the hole's periodic images. Each functional takes the same structure, which r²SCAN+rVV10 in our DFT code relaxed, mostly from a learned potential's proposal. Each element's binding energies are tied to one measured line, so the functionals' agreement on their size shows little, and it's their changes between members that test them. The runs have a frozen core, and on our test molecules r²SCAN's 2p shifts of Al, Si, P and S were on average 6 to 7% larger than all-electron PySCF's, by up to 0.6 eV, and some metals' were off by as large a share or more. A small shift whose initial- and final-state parts nearly cancel can be off by a larger one. A member with unlike atoms of an element gives the sort that its note names. Unless the quantity names an element, that atom can be of another element from one member to the next, as the one that binds comes first. Outside metals each face has its own zero, its vacuum level, so a change of binding energy between faces includes that of their potentials, and spectra wouldn't show it as it stands. Members can differ in their site and coverage, and their own records have the known errors."], "members": [{"member": "bare α-Al₂O₃(0001)", "note": "1s of C in SiMe3(OMe), bonded to 3 H and O; counted from free SiMe3(OMe)'s C bonded to 3 H and O; its sort is unchecked against measurements", "r²SCAN": 0.08, "HSE06": 0.11, "PBEsol": 0.02}, {"member": "hydroxylated α-Al₂O₃(0001), with 15.3 bridging OH per nm²", "note": "1s of C in SiMe3(OMe) (which has no bond to the surface), bonded to 3 H and O; counted from free SiMe3(OMe)'s C bonded to 3 H and O; its sort is unchecked against measurements", "r²SCAN": -0.96, "HSE06": -0.96, "PBEsol": -1.0}], "agreement": {"margin": 0.1, "all methods": {"on_each_member's_sign": {"agree": 1, "disagree": 0, "too_close_to_tell": 1}, "on_each_pair's_order": {"agree": 1, "disagree": 0}}, "HSE06 against r²SCAN": {"on_each_member's_sign": {"agree": 1, "disagree": 0, "too_close_to_tell": 1}, "on_each_pair's_order": {"agree": 1, "disagree": 0}, "mean_difference": 0.015, "mean_absolute_difference_as_percent_of_the_mean_size": 2.9, "mean_absolute_difference_in_changes_between_members_as_percent_of_their_mean_size": 2.9}, "PBEsol against r²SCAN": {"on_each_member's_sign": {"agree": 1, "disagree": 0, "too_close_to_tell": 1}, "on_each_pair's_order": {"agree": 1, "disagree": 0}, "mean_difference": -0.05, "mean_absolute_difference_as_percent_of_the_mean_size": 9.6, "mean_absolute_difference_in_changes_between_members_as_percent_of_their_mean_size": 1.9}}}, {"quantity": "shift from free SiMe3(OMe)'s C bonded to 3 H and Si, in eV", "methods_and_checks": ["Plane-wave PAW DFT in VASP 6.6.1, as the difference of total energies with and without a core hole, corrected on a surface for the hole's periodic images. Each functional takes the same structure, which r²SCAN+rVV10 in our DFT code relaxed, mostly from a learned potential's proposal. Each element's binding energies are tied to one measured line, so the functionals' agreement on their size shows little, and it's their changes between members that test them. The runs have a frozen core, and on our test molecules r²SCAN's 2p shifts of Al, Si, P and S were on average 6 to 7% larger than all-electron PySCF's, by up to 0.6 eV, and some metals' were off by as large a share or more. A small shift whose initial- and final-state parts nearly cancel can be off by a larger one. A member with unlike atoms of an element gives the sort that its note names. Unless the quantity names an element, that atom can be of another element from one member to the next, as the one that binds comes first. Outside metals each face has its own zero, its vacuum level, so a change of binding energy between faces includes that of their potentials, and spectra wouldn't show it as it stands. Members can differ in their site and coverage, and their own records have the known errors."], "members": [{"member": "bare α-Al₂O₃(0001)", "note": "1s of C in SiMe3(OMe), bonded to 3 H and Si; the mean of 2 at -0.29 and 1 at 0.36 in r²SCAN; counted from free SiMe3(OMe)'s C bonded to 3 H and Si; its sort is unchecked against measurements", "r²SCAN": -0.07, "HSE06": -0.07, "PBEsol": -0.11}, {"member": "hydroxylated α-Al₂O₃(0001), with 15.3 bridging OH per nm²", "note": "1s of C in SiMe3(OMe) (which has no bond to the surface), bonded to 3 H and Si; counted from free SiMe3(OMe)'s C bonded to 3 H and Si; its sort is unchecked against measurements", "r²SCAN": -0.8, "HSE06": -0.8, "PBEsol": -0.83}], "agreement": {"margin": 0.1, "all methods": {"on_each_member's_sign": {"agree": 1, "disagree": 0, "too_close_to_tell": 1}, "on_each_pair's_order": {"agree": 1, "disagree": 0}}, "HSE06 against r²SCAN": {"on_each_member's_sign": {"agree": 1, "disagree": 0, "too_close_to_tell": 1}, "on_each_pair's_order": {"agree": 1, "disagree": 0}, "mean_difference": 0.0, "mean_absolute_difference_as_percent_of_the_mean_size": 0.0, "mean_absolute_difference_in_changes_between_members_as_percent_of_their_mean_size": 0.0}, "PBEsol against r²SCAN": {"on_each_member's_sign": {"agree": 1, "disagree": 0, "too_close_to_tell": 1}, "on_each_pair's_order": {"agree": 1, "disagree": 0}, "mean_difference": -0.035, "mean_absolute_difference_as_percent_of_the_mean_size": 8.0, "mean_absolute_difference_in_changes_between_members_as_percent_of_their_mean_size": 1.4}}}]}